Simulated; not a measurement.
{"formula": "Pb2ZrTiO6", "space_group": "P4mm", "property": "point defect", "of": {"defect": "O vacancy", "site": ["O", "4d", 0.2584, 0.2584, 0.3537]}, "method": {"name": "r²SCAN supercell at one k-point, searched from several starting structures in PBEsol, corrected for its size, and set against HSE06's band edges", "program": "VASP 6.6.1, with our DFT code for the band edges and the permittivity, and pydefect 0.10.1 for the correction", "known_error": "Seven anion vacancies' levels were 0.6 eV from measured ones on average; formation energies were 0.5 eV off for Schottky and Frenkel pairs, nearly all in halides, and a like calculation of neutral oxygen vacancies was 0.8 eV off."}, "notes": ["The remaining notes are on the crystal's structure and ground state.", "The gap in r²SCAN is typically 20 to 30% too narrow, by our tests.", "With spin–orbit coupling a gap in r²SCAN is usually too narrow, so it needn't be nearer the real one than the gap without."], "caution": "Some of these results are doubtful; see the notes after them.", "values": {"host_band_gap_eV": 3.47, "stable_charges": [2, 1, 0], "further_charges_may_be_stable": true, "transition_levels": [{"charges": "+2/+1", "above_valence_band_eV": 2.92, "below_conduction_band_eV": 0.55, "kind": "electron localised at the defect"}, {"charges": "+1/0", "above_valence_band_eV": null, "below_conduction_band_eV": null}], "formation_energy_with_fermi_level_at_valence_band_top_eV": {"+2": -3.27, "+1": -0.35, "0": 2.85}, "formation_energy_with_fermi_level_in_mid_gap_eV": 0.2, "growth_for_these_energies": {"favours_the_defect": "most", "chemical_potentials_from_elements_at_0_K_eV": {"O": -2.5}, "in_equilibrium_with": ["the phases into which the crystal would decompose, in its place", "elemental Pb", "solid ZrO₂ from the Materials Project", "solid PbTiO₃ from the Materials Project"]}, "opposite_growth": {"chemical_potentials_from_elements_at_0_K_eV": {"O": -1.1}, "in_equilibrium_with": ["the phases into which the crystal would decompose, in its place", "O₂ gas at 1000 K and 1 bar"], "adds_to_formation_energy_eV": 1.4}, "unpaired_electrons": {"+2": 0, "+1": 1, "0": 0}, "capture_of_a_carrier": {"charge_before": 1, "captures": "hole", "zero_phonon_line_eV": 2.92, "relaxation_energy_eV": 0.78, "mean_phonon_energy_meV": 81, "huang_rhys_factor": null, "classical_barrier_to_nonradiative_capture_eV": 1.45, "emission_peak_if_radiative_eV": 2.14, "emission_width_at_300_K_eV": 0.62}}, "structure": {"cell": {"a": 5.646, "c": 4.324}, "sites": [["Pb", "2c", 0.5, 0, 0], ["Zr", "1a", 0, 0, 0.4384], ["Ti", "1b", 0.5, 0.5, 0.4486], ["O", "1a", 0, 0, 0.8948], ["O", "1b", 0.5, 0.5, 0.8516], ["O", "4d", 0.2584, 0.2584, 0.3537]], "relaxed_in": "r²SCAN", "starting_structure": "a calculated one from the Materials Project"}, "ground_state": {"method": "r²SCAN", "program": "our DFT code", "energy_above_hull_meV_per_atom": 21, "magnetic_order": "none"}, "notes_on_the_results": {"notes": ["Charges from +2 to 0 were calculated, in a supercell of 80 atoms whose images lie 11.3 Å apart. There, at one mean-value k-point, away from Γ, VASP relaxed ten defect structures with PBEsol, and then, with r²SCAN, the best at each charge that the defect held. A relaxation stops, often at its first step in the second functional, once it is predicted to gain under 4 meV more in the first or 8 meV in the second, and that gain is counted. One that runs out of steps may have up to 50 meV left. The size correction (after Kumagai and Oba) uses a static permittivity of 20 to 161 by axis. Of three sites it is on the one that is lowest at a charge of +2, by 0.01 and 1.06 eV in PBEsol. Its other charges were started only there, and on another site its levels may differ.", "Aligned by the mean electrostatic potential, HSE06's valence-band top lies 0.41 eV below r²SCAN's, and its conduction-band bottom 0.27 eV above r²SCAN's, whose gap is 2.79 eV with the supercell's settings. These values leave out spin–orbit coupling, which narrows the ground state's gap by 0.18 eV. Unless it is said below, a deep level stays put while those edges move, so its depth changes by that edge's shift.", "At the level (+2/+1) the electron is localised on a single Ti (one with 5 O neighbours). Its energy is taken from the orbital that it fills, in the distorted cell with that orbital empty, since r²SCAN would spread it out, and moves with the conduction-band bottom from r²SCAN to HSE06. The level (+1/0) isn't settled, since if the localised electron comes out too deep, it comes out too near the conduction band. The crossing (+2/0) doesn't depend on that, and lies 3.06 eV above the valence-band top.", "At a charge of +2, one O atom nearby moves 2.8 Å, into the empty site (so that the vacancy is then on that atom's site), and then has 1 Ti at 1.91 Å and 1 Zr at 2.08 Å. At a charge of 0, its nearest Ti (at first 1.97 Å away) moves about 0.1 Å outwards, and its nearest Zr (at first 2.10 Å away) moves about 0.1 Å outwards. At a charge of +1 the defect has the localised electron. 74% of its orbital is on one Ti, with 13% on another Ti nearby. The first Ti's 5 bonds to O, of 1.84 to 1.95 Å, change by between −0.02 and +0.11 Å.", "These energies put the crystal 21 meV per atom above its competing phases of other formulas, which is within the functional's error, so it is taken as level with them, which narrows the chemical potentials' range or fixes them.", "At a charge of +1 the defect can capture a hole from the valence-band top, which frees 2.92 eV. The atoms then move, by 3.7 amu^½ Å in mass-weighted distance, and give 0.78 eV to phonons, so the emission peaks at 2.14 eV. Of that relaxation, 0.30 eV is the correction for the cell's size, mostly for the ions' polarisation beyond it. The motion and its forces are only those within the cell. By the forces that set off that motion, the phonons' mean energy is 81 meV, and so the Huang–Rhys factor is 9.7. That makes the band 0.59 eV wide at half its height in the cold, and 0.62 eV at 300 K. The two states' parabolas cross 1.5 eV up, which is the classical barrier to capture without light. Any error in HSE06's gap passes into these energies. Stiff modes rule the phonons' mean energy, and far softer ones the atoms' motion, so that Huang–Rhys factor can't be trusted. In our tests in GaN, this method's emission peaks were 0.15 to 0.9 eV too low.", "No run was made at a negative charge, since the search stops where PBEsol shows no level of the defect's own for more electrons, so such a state isn't ruled out.", "By this method an electron also traps itself in the perfect crystal, by 0.32 eV, so no more than the rest of its depth binds it to the defect.", "These numbers aren't settled, and are only for information. Counted from the valence-band top, the runs put the level (+1/0) at 3.19 eV.", "O₂ is taken as no richer than at 1000 K and 1 bar, and all else is at 0 K. With the Fermi level less than 1.63 eV above the valence-band top its energy is below zero, so it would form until it had pushed the Fermi level back.", "The charge +1 is stable by only 0.14 eV, which is within this method's error, so it may not be stable at all. At a charge of +2 the vacancy has moved from the site that is named to a neighbouring one, which may be of another kind. Only the nearest neighbours are listed, so longer bonds may be left out. In such a compound of Pb and Ti, HSE06's gap may be too wide as well as too narrow, and the levels' depths err with it. The edges' error also passes into the formation energies of charged states, and of those with a shallow or localised carrier."]}, "run_times": {"this_property": ["Our DFT code, r²SCAN single point (10 atoms, 72 k-points): 4 s on 4 vCPUs (AMD EPYC 9R45).", "Our DFT code, HSE06 single point with band energies (10 atoms, 64 k-points, bands at 2 k-points): 24 s on 16 vCPUs (Intel Xeon 6975P-C).", "Our DFT code, r²SCAN single point with band energies (10 atoms, 175 k-points, bands at 4 k-points): 6 s on 4 vCPUs (AMD EPYC).", "Our DFT code, r²SCAN DFPT Γ-point phonons, permittivity and Born charges with their ground state (10 atoms, 72 k-points, further k-points of its own for the field's response): 61 s on 4 vCPUs (Intel Xeon 6975P-C).", "Our DFT code, r²SCAN DFPT Γ-point phonons with their ground state (10 atoms, 250 k-points): 62 s on 4 vCPUs (Intel Xeon 6975P-C).", "pydefect, finite-size charge corrections, 14 runs: 2 to 5 s each on 4 vCPUs (Intel Xeon), summing to 34 s.", "Its runs, timed or not, include those on the perfect crystal, and any on an element, but not those behind its hull of competing phases."]}}